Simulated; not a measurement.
{"formula": "Nb3VS8", "space_group": "R-3m", "property": "one free layer's structure and bands, and the energy to peel it off the crystal", "method": {"name": "r²SCAN+rVV10", "program": "dft", "known_error": "Layers with moments or a Hubbard U are all but untested against measurement, and in our tests of r²SCAN+rVV10 on others its exfoliation energies lay within the wide scatter of measurements for three crystals and 35% under the one measurement for a fourth, and of gapless layers only graphene has been compared, whose work function it put 0.3 eV too low."}, "notes": ["The layer's values leave out spin–orbit coupling.", "The free layer keeps the order of spins that it has within the crystal, and no other was tried.", "r²SCAN can give a metal moments that the real one lacks, so the layer's may be false, and so may the bands that it has with them.", "The shortest contact between the crystal's layers is S–S.", "The layer was relaxed with about 14 Å of vacuum between its images, keeping its symmetry, and wasn't tested for distortions or unstable vibrations. Its cell is converged to about 0.3% by its stress, with any steps made between relaxations in fixed cells.", "The space group and the ground state are the bulk crystal's, as are the sizes of the errors in the later notes, though their warnings about the method hold for the layer too.", "The remaining notes are on the crystal's structure and ground state.", "Without a U, r²SCAN+rVV10 can turn an insulating sulfide or selenide with moments into a metal, as r²SCAN did GaV₄S₈ in our tests, though most such metals had no gap in HSE06 either.", "r²SCAN+rVV10 can give a metal moments that are too large, or that the real one lacks, and can choose the wrong order."], "caution": "Some of these results are doubtful; see the notes after them.", "values": {"exfoliation_energy_meV_per_Å2": 21.3, "exfoliation_energy_meV_per_atom": 70, "exfoliation_energy_from_a_better_stacking_meV_per_Å2": 23.8, "layer_band_gap_eV": 0.0, "layer_states_at_fermi_level_per_eV_per_atom": 0.38, "layer_work_function_eV": 5.67, "layer_magnetic_order": "antiferromagnetic", "layer_thickness_between_outermost_nuclei_Å": 3.05, "layer_strain_when_freed_percent": 0.0, "layer_spacing_in_the_crystal_Å": 6.02, "shortest_contact_between_layers_Å": 3.57}, "structure": {"free_layer": {"layer_group_in_its_standard_setting": "p-3m1", "cell": {"a": 6.751, "b": 11.683, "gamma": 90.0}, "columns": ["element", "x", "y", "height_Å", "moment_within_its_sphere_μB"], "atoms": [["Nb", 0.0, 0.5, 0.0, 0.07], ["Nb", 0.25, 0.25, 0.0, 0.0], ["Nb", 0.25, 0.75, 0.0, 0.0], ["Nb", 0.5, 0.0, 0.0, -0.07], ["Nb", 0.75, 0.25, 0.0, 0.0], ["Nb", 0.75, 0.75, 0.0, 0.0], ["V", 0.0, 0.0, 0.0, -1.55], ["V", 0.5, 0.5, 0.0, 1.55], ["S", 0.0, 0.6666, -1.525, 0.0], ["S", 0.5, 0.1666, -1.525, 0.0], ["S", 0.0, 0.1643, -1.482, 0.01], ["S", 0.5, 0.6643, -1.482, -0.01], ["S", 0.2459, 0.9182, -1.48, 0.01], ["S", 0.2541, 0.4182, -1.48, -0.01], ["S", 0.7459, 0.4182, -1.48, -0.01], ["S", 0.7541, 0.9182, -1.48, 0.01], ["S", 0.2459, 0.0818, 1.48, 0.01], ["S", 0.2541, 0.5818, 1.48, -0.01], ["S", 0.7459, 0.5818, 1.48, -0.01], ["S", 0.7541, 0.0818, 1.48, 0.01], ["S", 0.0, 0.8357, 1.482, 0.01], ["S", 0.5, 0.3357, 1.482, -0.01], ["S", 0.0, 0.3334, 1.525, 0.0], ["S", 0.5, 0.8334, 1.525, 0.0]], "relaxed_in": "r²SCAN+rVV10"}, "bulk_crystal": {"cell": {"a": 6.748, "c": 18.057}, "sites": [["Nb", "9d", 0.5, 0, 0.5], ["V", "3b", 0, 0, 0.5], ["S", "6c", 0, 0, 0.2511], ["S", "18h", 0.164, 0.836, 0.582]], "relaxed_in": "r²SCAN+rVV10", "starting_structure": "a calculated one from the Alexandria database"}}, "ground_state": {"method": "r²SCAN+rVV10", "program": "dft", "energy_above_hull_meV_per_atom": 64, "magnetic_order": "antiferromagnetic"}, "notes_on_the_results": {"notes": ["By an estimate from runs of rigid layers, the crystal would gain 2.5 meV/Å² by sliding its layers to another stacking.", "The cell given is the layer's magnetic one, with 2 times the area of its chemical cell.", "The remaining notes are on the crystal's structure and ground state.", "A non-collinear magnetic order, of which none was calculated, is likely to be lower."]}, "run_times": {"this_property": ["r²SCAN+rVV10 single point, 11 runs (24 atoms, spin-polarised): from 43 s (40 k-points, cell with vacuum) to 2.5 min (440 k-points) on 16 vCPUs (AMD EPYC), summing to 17 min.", "r²SCAN+rVV10 relaxation in a fixed cell, 3 runs (24 atoms, 40 k-points, spin-polarised, cell with vacuum): from 40 s (2 steps) to 61 s (4 steps) on 16 vCPUs (AMD EPYC), summing to 2.5 min.", "r²SCAN+rVV10 single point with band energies (24 atoms, 40 k-points, bands at 85 k-points, spin-polarised, cell with vacuum): 86 s on 16 vCPUs (AMD EPYC).", "Together these used 5.7 vCPU-hours."]}}